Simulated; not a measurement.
{"formula": "Ca2Pt4GaGe3", "space_group": "P-4m2", "property": "plasma frequency and Fermi velocity", "method": {"name": "r²SCAN", "program": "The DFT code and BoltzTraP2 26.3.1", "known_error": "In our tests on 28 metals, its plasma frequencies missed the measured ones by 13% in the median and were mostly too high, most of all in the magnets Fe and FeSn, at 1.7 and 2.6 times the measured."}, "notes": ["BoltzTraP2 interpolated the bands from 702 irreducible k-points. The sums over the Fermi surface are at 300 K, without spin–orbit coupling. The plasma frequency is Drude's, unscreened. All electrons are taken to have one mean free path λ, which isn't calculated. Correlations that make electrons heavier are left out."], "structure": {"cell": {"a": 4.223, "c": 10.45}, "sites": [["Ca", "2g", 0, 0.5, 0.2518], ["Pt", "1a", 0, 0, 0], ["Pt", "1b", 0.5, 0.5, 0], ["Pt", "2g", 0, 0.5, 0.6334], ["Ga", "1c", 0.5, 0.5, 0.5], ["Ge", "1d", 0, 0, 0.5], ["Ge", "2g", 0, 0.5, 0.8668]], "relaxed_in": "r²SCAN", "starting_structure": "a calculated one from the Alexandria database"}, "values": {"plasma_frequency_eV": 4.58, "rms_fermi_velocity_1e5_m_per_s": 5.53, "resistivity_times_mean_free_path_1e-16_ohm_m2": 13.3, "lowest_plasma_frequency_eV": 2.59, "highest_plasma_frequency_eV": 5.3, "resistivity_times_mean_free_path_along_best_axis_1e-16_ohm_m2": 9.88, "resistivity_times_mean_free_path_along_worst_axis_1e-16_ohm_m2": 44.5}, "ground_state": {"method": "r²SCAN", "program": "dft", "energy_above_hull_meV_per_atom": 3, "magnetic_order": "none"}, "notes_on_the_results": {"notes": ["The plasma frequency is 5.30 eV in the ab plane and 2.59 along c, with a root mean square of 4.58. On their own k-mesh, these sums have 0.49 states per eV and atom at the Fermi level.", "The resistivity times λ is 9.88 × 10⁻¹⁶ Ω m² in the ab plane and 44.5 along c, with a harmonic mean of 13.3."]}, "run_times": {"this_property": ["r²SCAN single point with band energies (10 atoms, 256 k-points, bands at 50 k-points): 30 s on 4 vCPUs (AMD EPYC).", "r²SCAN single point with band energies, 6 runs (10 atoms, 256 k-points): from 16 s (bands at 126 k-points) to 35 s (bands at 320 k-points) on 16 vCPUs (AMD EPYC), summing to 2.7 min.", "BoltzTraP2, band interpolation and Boltzmann transport, 4 runs (10 atoms): from 4 s (7 bands, 50 irreducible k-points) to 10 s (8 bands, 702 irreducible k-points) on 4 vCPUs, summing to 30 s.", "Together these used 47 vCPU-minutes."]}}